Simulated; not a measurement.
{"formula": "InP", "space_group": "F-43m", "property": "point defect", "of": {"defect": "Si on In's site"}, "method": {"name": "HSE06 supercell at one k-point, with the atoms relaxed from where r²SCAN+rVV10 left them after a search in PBEsol, and corrected for its size, with r²SCAN+rVV10's changes of energy in a larger supercell of 128 atoms", "program": "VASP 6.6.1, with our DFT code for the band gap and the permittivities, and pydefect 0.10.1 for the correction", "known_error": "Twenty donors' levels were 0.13 eV from measured ones on average, but the eight deeper than 0.1 eV were 0.3 off and the worst 1.2; those tests had no larger supercell and no relaxation in the hybrid. This method failed a later check on impurities of many sorts, though it would have passed without the cases in Ge. It missed 11 of 52 measured levels, and we allowed at most a fifth. With each missed one put at a band edge, it was off by 17% of the gap on average, and a guess of mid-gap by 24%. That leaves out 54 more, which it hadn't settled or hadn't been run for. Of the 33 in hosts other than Ge it missed 2, and was off by 9%, against that guess's 24%."}, "notes": ["Charges from +1 to −3 were calculated, in a supercell of 54 atoms whose images lie 12.5 Å apart. There, at one mean-value k-point, away from Γ, VASP relaxed 18 defect structures with PBEsol, and then, with r²SCAN+rVV10, the best at each charge that the defect held. A relaxation stops, often at its first step in the second functional, once it is predicted to gain under 4 meV more in the first or 8 meV in the second, and that gain is counted. One that runs out of steps may have up to 50 meV left. The size correction (after Kumagai and Oba) uses a static permittivity of 12.5.", "A DX centre isn't ruled out, since the search has missed that deep state of charge −1 in other such donors. Only the nearest neighbours are listed, so longer bonds may be left out.", "A shallow level's depth isn't the hybrid's own, since the model takes its mass and permittivity from the study in r²SCAN."], "caution": "The crystal's structure or ground state is in some doubt; see the notes after the results.", "values": {"host_band_gap_eV": 1.42, "stable_charges": [1, 0], "further_charges_may_be_stable": true, "transition_levels": [{"charges": "+1/0", "above_valence_band_eV": 1.42, "below_conduction_band_eV": 0.0, "kind": "shallow donor"}]}, "measured": ["Measured on InP (F-43m): defect level below the conduction band 7 meV (for Si, donor).", "Measured on InP (F-43m): defect level below the conduction band 7 meV (for Si, donor, In site)."], "structure": {"cell": {"a": 5.886}, "sites": [["In", "4a", 0, 0, 0], ["P", "4c", 0.25, 0.25, 0.25]], "relaxed_in": "r²SCAN+rVV10", "starting_structure": "a measured one from the Crystallography Open Database"}, "ground_state": {"method": "r²SCAN+rVV10", "program": "our DFT code", "energy_above_hull_meV_per_atom": 0, "magnetic_order": "none"}, "notes_on_the_results": {"notes": ["VASP then relaxed the perfect cell and five of the defect's structures in HSE06, on the same lattice but without dispersion forces. The perfect cell's atoms hardly moved. The valence-band top is the perfect cell's highest level, moved by r²SCAN's step from its k-point to the true top, and the gap of 1.4 eV is HSE06's by our DFT code.", "With r²SCAN+rVV10, VASP also relaxed the states that are stable or nearly so in a larger supercell, of 128 atoms whose images lie 16.6 Å apart, and corrected them likewise. That changed their energies by −0.10 eV at +1. HSE06 wasn't run in that cell, and its energies at those charges are given the same changes.", "As the Fermi level rises through the gap, the defect's charge goes from +1 to 0. (+1/0) is shallow: no deeper state of its electron was found, and a hydrogen-like model with a calculated band mass of 0.097 free-electron masses binds it by under 0.01 eV. No negative state was found to be stable in the gap.", "Counting from the valence-band top, the study from r²SCAN+rVV10's energies, in the same gap, has (+1/0) shallow, under 0.01 eV from the conduction-band bottom by a hydrogen-like model.", "At a charge of +1, it has 4 P at 2.32 Å, where In had 4 P at 2.55 Å.", "The defect's own relaxation in HSE06 gained 0.01 eV at +1, 0.01 eV at 0, 0.03 eV at −1, 0.02 eV at −2 and 0.02 eV at −3.", "The remaining notes are on the crystal's structure and ground state.", "At its size, the gap in r²SCAN+rVV10 is typically 20 to 40% too narrow, by our tests, and can be under half the real one."]}, "run_times": {"this_property": ["Our DFT code, r²SCAN single point, 2 runs (2 atoms): 2 s (6×6×6 k-mesh) and 3 s (9×9×9 k-mesh) on 4 vCPUs (Intel Xeon).", "Our DFT code, r²SCAN single point with band energies, 3 runs (2 atoms): from 4 s (7×7×7 k-mesh, bands at 4 k-points) to 7 s (6×6×6 k-mesh, bands at 45 k-points) on 4 vCPUs, summing to 17 s.", "Our DFT code, HSE06 single point with band energies (2 atoms, 7×7×7 k-mesh, bands at 2 k-points): 11 s on 16 vCPUs (AMD EPYC).", "Our DFT code, r²SCAN DFPT Γ-point phonons, permittivity and Born charges with their ground state (2 atoms, 432 k-points, 2,000-point k-mesh for the density and further k-points of its own for the field's response): 14 s on 4 vCPUs (AMD EPYC).", "pydefect, finite-size charge corrections, 29 runs: 2 to 4 s each on 4 vCPUs (Intel Xeon), summing to 61 s.", "Its runs, timed or not, include those on the perfect crystal, and the semilocal search for the defect's structures."]}}